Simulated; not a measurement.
{"formula": "NiCr2O4", "space_group": "Fd-3m", "property": "the elastic constants, and the bulk, shear and Young's moduli, in a hybrid", "method": {"name": "small strains in a hybrid, starting from the crystal as relaxed in B3LYP", "program": "dft", "run_in": "B3LYP", "as_run": ["The DFT code strained the relaxed crystal in B3LYP. Its stresses aren't corrected for its coarse k-mesh, since we make no such correction for a magnetic insulator."], "in_general": "The crystal is strained slightly along each independent direction, in the hybrid that relaxed it and its own magnetic order. Each cell's atoms are relaxed on a coarse k-mesh, and r²SCAN's change of stress on a fine one corrects for that, except in a magnetic or correlated insulator, or where a strain nearly closes r²SCAN's gap. The moduli are Hill's means at 0 K. The DFT code relaxes the crystal and each strained cell's atoms, and gives the stresses. Our own scripts combine them and fit the constants."}, "notes": ["The DFT code strained the relaxed crystal in B3LYP. Its stresses aren't corrected for its coarse k-mesh, since we make no such correction for a magnetic insulator."], "values": {"bulk_modulus_in_GPa": 186, "shear_modulus_in_GPa": 65, "Young's_modulus_in_GPa": 176}, "structure": {"origin_choice": 2, "cell": {"a": 8.386}, "sites": [["Ni", "8a", 0.125, 0.125, 0.125], ["Cr", "16d", 0.5, 0.5, 0.5], ["O", "32e", 0.2617, 0.2617, 0.2617]], "relaxed_in": "B3LYP", "starting_structure": "a measured one from the Crystallography Open Database"}, "notes_on_the_results": {"notes": ["Elastic constants in GPa (atoms relaxed under strains of about 1%, averaged over magnetic domains): C₁₁ = 247, C₁₂ = 156, C₄₄ = 83.9.", "A polycrystal, by Hill's mean: bulk modulus 186 GPa, shear modulus 65.5 GPa, Young's modulus 176 GPa, Poisson's ratio 0.34."]}, "run_times": {"this_calculation": ["B3LYP relaxation in a fixed cell for the elastic constants, 9 runs (28 atoms, 24 k-points, spin-polarised): from 1.8 min to 7.0 min (both of those: 5 steps) on 16 vCPUs, summing to 28 min."]}}